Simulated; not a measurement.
{"formula": "YTaCo", "space_group": "P4/nmm", "property": "plasma frequency and Fermi velocity", "method": {"name": "r²SCAN", "program": "The DFT code and BoltzTraP2 26.3.1", "known_error": "In our tests on 28 metals, its plasma frequencies missed the measured ones by 13% in the median and were mostly too high, most of all in the magnets Fe and FeSn, at 1.7 and 2.6 times the measured."}, "notes": ["BoltzTraP2 interpolated the bands from 396 irreducible k-points. The sums over the Fermi surface are at 300 K, without spin–orbit coupling. The plasma frequency is Drude's, unscreened. All electrons are taken to have one mean free path λ, which isn't calculated. Correlations that make electrons heavier are left out.", "The remaining notes are on the crystal's structure and ground state.", "r²SCAN puts the magnetic metals Cr, Fe and Co too low in energy beside many of their compounds, so one that has been made can seem unstable, most of all where that element is among its competing phases."], "values": {"plasma_frequency_eV": 3.81, "rms_fermi_velocity_1e5_m_per_s": 3.65, "resistivity_times_mean_free_path_1e-16_ohm_m2": 12.9, "lowest_plasma_frequency_eV": 2.88, "highest_plasma_frequency_eV": 4.2, "resistivity_times_mean_free_path_along_best_axis_1e-16_ohm_m2": 10.7, "resistivity_times_mean_free_path_along_worst_axis_1e-16_ohm_m2": 21.9}, "structure": {"origin_choice": 2, "cell": {"a": 4.357, "c": 6.262}, "sites": [["Y", "2c", 0.25, 0.25, 0.3749], ["Ta", "2a", 0.75, 0.25, 0], ["Co", "2c", 0.25, 0.25, 0.8182]], "relaxed_in": "r²SCAN", "starting_structure": "a calculated one from the Alexandria database"}, "ground_state": {"method": "r²SCAN", "program": "dft", "energy_above_hull_meV_per_atom": 45, "magnetic_order": "none"}, "notes_on_the_results": {"notes": ["The plasma frequency is 4.20 eV in the ab plane and 2.88 along c, with a root mean square of 3.81. On their own k-mesh, these sums have 0.83 states per eV and atom at the Fermi level.", "The resistivity times λ is 10.7 × 10⁻¹⁶ Ω m² in the ab plane and 21.9 along c, with a harmonic mean of 12.9."]}, "run_times": {"this_property": ["r²SCAN single point with band energies, 2 runs (6 atoms, 392 k-points): 13 s (bands at 75 k-points) and 14 s (bands at 168 k-points) on 4 vCPUs (AMD EPYC).", "r²SCAN single point with band energies, 3 runs (6 atoms, 392 k-points): from 5 s to 8 s (both of those: bands at 320 k-points) on 16 vCPUs (AMD EPYC), summing to 20 s.", "BoltzTraP2, band interpolation and Boltzmann transport, 3 runs (6 atoms, 5 bands): from 3 s (75 irreducible k-points) to 5 s (396 irreducible k-points) on 4 vCPUs (AMD EPYC), summing to 11 s.", "Together these used 7.9 vCPU-minutes."]}}